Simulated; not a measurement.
{"step": "AlH(N(CH3)3)* → Al(N(CH3)3)* + H*", "face": "Co(0001)", "about": "Part of a network of reactions for the thermal atomic layer deposition of Co on itself. The slab was cut from the crystal at rev-vdW-DF2's lattice (a = 2.478, c = 4.003 Å), and is 6.0 Å thick, with its lowest 50% of atoms held. It's a magnet in rev-vdW-DF2, with up to 1.7 μB on an atom, and the learned potentials that proposed its structures take no spin. In rev-vdW-DF2's tests of this slab with Cl, CO and an adatom, a finer k-mesh than the energies' moved an energy of adsorption by up to 0.02 eV (1.2%), a wider cell (where the site was the same) by 0.01 eV (0.7%), and more held layers by 0.02 eV (0.9%), where the percentages are of those energies' mean size. r²SCAN+rVV10 makes the clean slab a stronger magnet than rev-vdW-DF2 does (1.80 μB an atom against 1.67), and can stand apart on it: counted from CH₄ and H₂, it puts a C atom 0.67 eV higher, against at most 0.13 on the pure metals without spin.", "method": "Plane-wave PAW DFT in our DFT code. rev-vdW-DF2 made the structures and vibrations, from starts that learned potentials proposed, and r²SCAN+rVV10, optB88-vdW and RPBE are single points on those structures. optB88-vdW is close kin to rev-vdW-DF2, so their agreement shows little, and RPBE has no dispersion, so it binds large fragments too weakly. A star marks what is adsorbed. Each fragment is alone in its cell on a clean face, where a film that grows is crowded and rough. Energies are electronic, with no zero-point energy unless they say so. The slab is Co64, with its lowest 32 atoms held, in a cell of 0.85 nm² by 25 Å, with a dipole correction. Its k-mesh is 2×2 shifted for structures and 3×3 shifted for energies, which are extrapolated from a Gaussian smearing of 0.2 eV. Each energy had a search for lower electronic states. rev-vdW-DF2's also tested for a magnet, and the other methods have spin only where it found one. Wavenumbers are with the slab held still, so by the reduced mass the stretch of a bond to one of its atoms is too low, by up to about half where that atom is much the lighter. Reactants and products are each at their lowest found, and apart, from runs that aren't among those timed here. Atoms count as bonded within 1.22 times the sum of their covalent radii plus 0.1 Å, and hollows of different stacking aren't told apart.", "search": "The learned potential PET-MAD began 18 scans and 40 guesses with the bonds half made, and refined the lowest, which it also tried at 24 other places. Another learned potential climbed from 32 copies of the lowest tops. DFT tried 4 of the lowest paths, and a lower one may exist. Moves between sites and conformers are taken to be faster than the step. One calculator jumped between all these structures, which is the likely cause of any warning on its trajectory's energy.", "known_errors": ["Against 15 barriers of small molecules on Ru, Rh, Ir and NiAl, derived from measurements (three are those of functionals that match molecular beams, one of them RPBE), the mean absolute error was 0.41 eV (46% of the mean size) in rev-vdW-DF2, 0.50 (55%) in r²SCAN+rVV10, 0.35 (39%) in optB88-vdW and 0.16 (18%) in RPBE. On average rev-vdW-DF2 put the 7 from the gas 0.56 eV (77%) too low, the 5 splittings on the surface 0.29 eV (31%) too low and the 3 recombinations 0.28 eV (22%) too high. In rev-vdW-DF2, 29 differences between them of over 0.2 eV (0.87 on average) were 58% off, and 86% had the right sign. So rev-vdW-DF2 missed our pass mark (0.2 eV and 25%, with differences under 50% off and 85% right in sign). RPBE met it. Trends between faces are barely tested. No measured case had a halogen, a precursor or a large ligand, or was on Mo or a silicide.", "In all 26 whole reactions that were checked against tabulated enthalpies (of metal halides, carbonyls and RuO₄), all four methods put the way from the gaseous precursor to the film too far uphill, by a mean 1.6 to 1.9 eV a molecule (47% to 57% of the mean size). Their spread doesn't show this error, and how it's shared among the steps is unknown.", "A random 162 steps were searched again on PET-MAD alone, about three times as hard and from another seed. In rev-vdW-DF2 its top was over 0.1 eV lower (about 14% of a typical barrier) in 24, and that much higher in 11. Only 10 of the lower ones were converged saddles that lead to the products, and those were at most 0.5 eV lower.", "As a test of the program alone, VASP made r²SCAN+rVV10 single points on the same structures for 1099 steps of smaller fragments without spin. Its barriers differed from our DFT code's by a mean 0.004 eV (0.6% of their mean size), and by at most 0.03."], "outcome": "The top is a saddle that was converged on DFT's forces, with a negative curvature along its mode. DFT relaxations from its two sides gave the structures before and after it. Those could stop at 0.05 eV/Å, so either may be a shelf and no true minimum.", "top_above_the_reactants_eV": {"rev-vdW-DF2": 0.01, "r²SCAN+rVV10": 0.05, "optB88-vdW": 0.03, "RPBE": 0.03, "range": "0.04 eV, of values near zero (0.04 eV without RPBE)"}, "reaction_energy_eV": {"rev-vdW-DF2": -0.2, "r²SCAN+rVV10": -0.2, "optB88-vdW": -0.17, "RPBE": -0.23, "range": "0.06 eV, 30% of their mean size (0.03 eV without RPBE)", "signs": "agree"}, "rates": {"about": "By transition-state theory, at kT/h over the highest in free energy of the top and the two sides, with no tunnelling, diffusion or count of equivalent paths. Where two fragments meet, a constant is per site, and is to be multiplied by both coverages. The adsorbate's atoms vibrate harmonically on a rigid slab, with imaginary modes and those under 50 cm⁻¹ raised to that, which understates the entropy of what is loosely bound.", "°C": [200, 300, 400], "forward": "In every method its free energy only falls, so it's at the theory's ceiling of kT/h, about 1e13 per s.", "backward": {"rev-vdW-DF2_zero_point_change_to_the_top_eV": -0.06, "rev-vdW-DF2_prefactor_over_the_top_at_300_°C_per_s": "1.7e+13", "log10_rate_constant_per_s": {"rev-vdW-DF2": [11.0, 11.5, 11.8], "r²SCAN+rVV10": [11.0, 11.4, 11.8], "optB88-vdW": [11.3, 11.7, 12.0], "RPBE": [10.6, 11.2, 11.5], "range": [0.7, 0.5, 0.5], "range_without_RPBE": [0.3, 0.3, 0.2]}}}, "in_rev-vdW-DF2": {"apart": {"AlH(N(CH3)3)*": "Al to 3 Co; H to 1 Co", "Al(N(CH3)3)*": "Al to 3 Co", "H*": "H to 3 Co"}, "along_the_path": {"before": {"eV_against_the_top_on_the_structures_mesh": -0.01, "parting_Al1–H15_Å": 1.94, "bonded": "Al to 3 Co; H to 1 Co"}, "top": {"eV_against_the_top_on_the_structures_mesh": 0.0, "parting_Al1–H15_Å": 2.12, "bonded": "Al to 3 Co; H to 1 Co"}, "after": {"eV_against_the_top_on_the_structures_mesh": -0.18, "parting_Al1–H15_Å": 3.08, "bonded": "Al to 3 Co; H to 3 Co"}}, "at_the_top": {"bonds_to_the_slab_Å": {"Al1–Co(s)": [2.25, 2.32, 2.33], "H15–Co(s)": [1.56]}, "own_bonds_Å": {"Al1–N6": 2.02, "C2–N6": 1.49, "N6–C7": 1.49, "N6–C11": 1.49}, "bader_charge_e": 1.25, "bader_charges_e": {"Al1": 1.63, "C2": 0.27, "N6": -1.16, "C7": 0.28, "C11": 0.28}, "work_function_eV": {"clean": 5.21, "with_it": 2.53}, "d_band_centre_of_the_bonded_atoms_when_clean_eV": -1.39, "moment_of_the_cell_μB": {"clean": 106.89, "with_it": 105.04}, "largest_move_of_a_slab_atom_Å": 0.11, "wavenumbers_cm-1": "361i 40 45 48 120 142 152 194 221 233 252 273 281 404 404 409 537 793 978 980 1037 1081 1082 1221 1226 1229 1393 1393 1423 1431 1432 1433 1451 1452 1462 1640 2927 2927 2932 3011 3012 3012 3036 3038 3040", "structure_Å": "Al1 0.00 0.00 1.72; C2 1.47 0.65 4.09; H3 1.58 0.67 5.19; H4 1.45 1.68 3.69; H5 2.32 0.12 3.64; N6 0.20 -0.04 3.73; C7 -0.96 0.67 4.32; H8 -0.88 0.67 5.42; H9 -1.89 0.17 4.01; H10 -0.98 1.71 3.95; C11 0.23 -1.45 4.18; H12 -0.69 -1.96 3.85; H13 0.31 -1.49 5.28; H14 1.09 -1.96 3.72; H15 1.81 -1.06 1.41; Co(s) -1.39 -0.71 -0.01; Co(s) -0.09 1.54 -0.02; Co(s) 1.25 -0.73 0.00"}}, "run_times": ["a search for a fragment's poses with the learned potential PET-MAD (79 atoms): 675 s on 16 vCPUs (Intel Xeon).", "a search for a step's saddles with the learned potential PET-MAD (79 atoms): 640 s on 16 vCPUs (AMD EPYC).", "rev-vdW-DF2 search for a saddle and its ends in our DFT code, with the learned potential PET-MAD choosing the steps, 2 runs (79 atoms): 1,210 to 2,091 s each on 16 vCPUs (Intel Xeon).", "rev-vdW-DF2 relaxation of a slab in our DFT code (64 atoms): 82 s on 16 vCPUs (Intel Xeon).", "rev-vdW-DF2 single point on a slab in our DFT code, with a search for lower electronic states, 3 runs (64 to 79 atoms): 125 to 509 s each on 16 vCPUs (AMD EPYC, Intel Xeon).", "r²SCAN+rVV10 single point on a slab in our DFT code, with a search for lower electronic states, 2 runs (64 to 79 atoms): 301 to 667 s each on 16 vCPUs (AMD EPYC, Intel Xeon).", "optB88-vdW single point on a slab in our DFT code, with a search for lower electronic states, 2 runs (64 to 79 atoms): 136 to 261 s each on 16 vCPUs (AMD EPYC, Intel Xeon).", "RPBE single point on a slab in our DFT code, with a search for lower electronic states, 2 runs (64 to 79 atoms): 103 to 159 s each on 16 vCPUs (AMD EPYC).", "searches for saddles and their ends with a learned potential, and not DFT (79 atoms): 21 s on one shared H100.", "rev-vdW-DF2 force constants of an adsorbate by finite differences in our DFT code, 3 runs (79 atoms): 769 to 1,204 s each on 16 vCPUs (AMD EPYC, Intel Xeon)."]}